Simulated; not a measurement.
{"formula": "Sr4Cu2Mn3O8Se2", "space_group": "I4/mmm", "property": "relaxed structure and formation energy", "method": {"name": "r²SCAN", "program": "dft", "known_error": "On oxides and halides in our tests, it missed measured formation enthalpies by 0.07 eV per atom and volumes by 1% on average. Its competing phases and elements may have used any of our builds. Put on one zero, their energies agreed within 0.13 meV per atom in nine of ten, but about one magnetic run in fifty ended in another state."}, "notes": ["A learned potential took the relaxation's first steps, and DFT finished it. No distortion of lower symmetry was looked for, except any that an order of spins or orbitals brings, so the crystal may be unstable against one.", "The hull is built from a list of measured and predicted phases of these elements, in the same method. Most of those were relaxed by a learned potential and then loosely by DFT, which in a few left the potential's cell as it was.", "In our tests the cohesive energies of 22 transition metals missed by 0.4 eV per atom on average, and a compound carries its elements' errors in proportion.", "The states at the Fermi level are averaged over about 0.1 eV.", "A label such as Sr1 counts that element's sites, in the structure's order.", "Our list of phases has no other structure of this formula, so none was compared.", "Without a U, r²SCAN can turn an insulating oxide or halide with moments into a metal.", "r²SCAN can give a metal moments that are too large, or that the real one lacks, and can choose the wrong order."], "caution": "Some of these results are doubtful; see the notes after them.", "values": {"formation_energy_eV_per_atom": -2.209, "energy_above_hull_meV_per_atom": 16, "cohesive_energy_eV_per_atom": 4.97, "band_gap_eV": 0.0, "states_at_fermi_level_per_eV_per_atom": 0.2, "unenhanced_sommerfeld_coefficient_mJ_per_K2_per_mol_of_atoms": 0.47, "density_g_per_cm3": 5.77, "volume_Å3_per_atom": 14.07, "magnetic_order": "ferromagnetic", "kind_of_order_is_decided_in_this_method": false, "net_moment_μB_per_formula_unit": 11.19, "dimensions_of_bonding": 3, "is_polar": false, "nearest_neighbours_Å": {"Mn–O": 1.92, "Cu–Se": 2.48, "Sr–O": 2.49}, "neighbours": {"Sr1": "4 O at 2.49 Å and 4 Se at 3.20 Å [SrO₄Se₄ square antiprism]", "Sr2": "12 O (4 at 2.67, 4 at 2.74 and 4 at 3.00 Å) [SrO₁₂ cuboctahedron]", "Cu": "4 Se at 2.48 Å and 4 Cu at 2.74 Å [CuSe₄ tetrahedron, angles 103 to 113°]", "Mn1": "6 O at 1.93 Å [MnO₆ octahedron]", "Mn2": "5 O (1 at 1.92 and 4 at 1.96 Å) [MnO₅ square pyramid]", "O1 and O2": "2 Mn at 1.92 to 1.93 Å (180° apart) and 4 Sr at 2.67 to 2.74 Å", "O3": "2 Mn at 1.96 Å (163° apart) and 4 Sr (2 at 2.49 and 2 at 3.00 Å)", "Se": "4 Cu at 2.48 Å and 4 Sr at 3.20 Å"}, "shortest_distances_of_other_pairs_Å": {"Sr–Mn": 3.3, "Sr–Sr": 3.69, "Sr–Cu": 3.75, "Mn–Mn": 3.85}, "lowest_mixture_of_other_formulas": [{"formula": "SrMnO3", "space_group": "C222_1", "share_of_atoms": 0.632, "formation_energy_eV_per_atom": -2.631, "structure_is_from": "the Materials Project"}, {"formula": "SrSe", "space_group": "Fm-3m", "share_of_atoms": 0.168, "formation_energy_eV_per_atom": -2.376, "structure_is_from": "the Materials Project"}, {"formula": "Mn3O4", "space_group": "I4_1/amd", "share_of_atoms": 0.074, "formation_energy_eV_per_atom": -2.083}, {"formula": "Cu", "share_of_atoms": 0.074}, {"formula": "Cu3Se2", "space_group": "P-42_1m", "share_of_atoms": 0.053, "formation_energy_eV_per_atom": -0.191, "structure_is_from": "the Materials Project"}], "energy_above_that_mixture_meV_per_atom": 16}, "structure": {"cell": {"a": 3.869, "c": 35.697}, "sites": [["Sr", "4e", 0, 0, 0.3401], ["Sr", "4e", 0, 0, 0.4483], ["Cu", "4d", 0, 0.5, 0.25], ["Mn", "2a", 0, 0, 0], ["Mn", "4e", 0, 0, 0.1079], ["O", "4c", 0, 0.5, 0], ["O", "4e", 0, 0, 0.054], ["O", "8g", 0, 0.5, 0.116], ["Se", "4e", 0, 0, 0.2066]], "relaxed_in": "r²SCAN", "before_relaxation": {"source": "a calculated one from the Open Quantum Materials Database", "space_group": "I4/mmm", "cell": {"a": 3.901, "c": 35.547}, "sites": [["Sr", "4e", 0, 0, 0.3386], ["Sr", "4e", 0, 0, 0.4482], ["Cu", "4d", 0, 0.5, 0.25], ["Mn", "2a", 0, 0, 0], ["Mn", "4e", 0, 0, 0.1097], ["O", "4c", 0, 0.5, 0], ["O", "4e", 0, 0, 0.0548], ["O", "8g", 0, 0.5, 0.1182], ["Se", "4e", 0, 0, 0.2071]]}}, "notes_on_the_results": {"notes": ["Through its 4 O and 4 Se, Sr1 shares faces with 5 Sr, edges with 4 Cu and 4 Mn, and corners with 8 Sr and 8 Cu. Through its 12 O, Sr2 shares faces with 6 Sr and 8 Mn, and corners with 12 Sr. Through its 4 Se, Cu shares edges with 4 Sr and 4 Cu, and corners with 8 Sr and 4 Cu (Cu–Se–Cu 103°). Through its 6 O, Mn1 shares faces with 8 Sr, and corners with 6 Mn (Mn–O–Mn 180°). Through its 5 O, Mn2 shares faces with 4 Sr, edges with 4 Sr, and corners with 5 Mn (Mn–O–Mn 163 to 180°).", "The formation energy is relative to fcc Sr (ferromagnetic in r²SCAN, unlike the real metal; the moments lower that metal by about 8 meV per Sr atom), fcc Cu, antiferromagnetic δ-Mn (lower in r²SCAN than its usual form), O₂ molecules and trigonal Se.", "The magnetic order is undecided, since the lowest states are too close to rank with confidence.", "It has no gap, as the valence and conduction bands overlap, by at least 0.36 eV."]}, "run_times": {"relaxation_and_ground_state": ["The learned potential PET-OMat, first guess at the structure, which DFT may not use (19 atoms): 9 s on 4 vCPUs (AMD EPYC).", "r²SCAN single point (19 atoms, 49 k-points, spin-polarised): 28 s on 4 vCPUs (Intel Xeon).", "r²SCAN single point, 15 runs (spin-polarised): from 16 s (19 atoms, 200 k-points, light settings) to 7.9 min (76 atoms, 144 k-points, light settings) on 16 vCPUs (Intel Xeon), summing to 24 min.", "r²SCAN relaxation, 6 runs (spin-polarised, 6 steps): from 30 s (19 atoms, 169 k-points) to 2.9 min (38 atoms, 96 k-points) on 16 vCPUs (Intel Xeon), summing to 8.4 min.", "r²SCAN single point with band energies, 4 runs (19 atoms, 324 k-points, spin-polarised): from 36 s (bands at 103 k-points) to 3.5 min (bands at 291 k-points) on 16 vCPUs (Intel Xeon), summing to 5.5 min.", "Together these used 10 vCPU-hours."]}}